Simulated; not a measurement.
{"formula": "ScAu8Ga2", "space_group": "P-1", "property": "electric field gradients and quadrupole couplings", "method": {"name": "r²SCAN", "program": "dft", "known_error": "These runs use's own PAW data, which differ from the ground state's."}, "notes": ["The gradients are for atoms at rest. Vzz is the tensor's principal value of largest size. A coupling is the size of eQVzz/h, for the isotope's tabulated quadrupole moment Q (Stone, IAEA, INDC(NDS)-0833, 2021). A site's number counts its element's sites in the structure's order.", "Spin–orbit coupling is left out, which can move the gradients at and beside Au. In our tests it moved some heavy elements' by next to nothing, and Bi's in Bi₂Se₃ by over half."], "caution": "Some of these results are doubtful; see the notes after them.", "structure": {"cell": {"a": 5.076, "b": 5.149, "c": 7.64, "alpha": 78.46, "beta": 83.46, "gamma": 78.9}, "sites": [["Sc", "1a", 0, 0, 0], ["Au", "2i", 0.0716, 0.4298, 0.1889], ["Au", "2i", 0.1545, 0.8552, 0.3688], ["Au", "2i", 0.3966, 0.8315, 0.7046], ["Au", "2i", 0.4616, 0.2742, 0.9191], ["Ga", "2i", 0.2903, 0.3592, 0.5793]], "relaxed_in": "r²SCAN", "starting_structure": "a calculated one from the Alexandria database"}, "values": {"sites": {"Sc": {"Vzz_1e21_V_per_m2": -1.21, "asymmetry": 0.97, "isotope": "45Sc", "quadrupole_coupling_size_MHz": 6.44, "highest_NQR_line_MHz": 1.24}, "Au1": {"Vzz_1e21_V_per_m2": -5.1, "asymmetry": 0.73, "Vzz_axis": "at 42° to its shortest bond (to Ga)", "isotope": "197Au", "quadrupole_coupling_size_MHz": 67.4, "highest_NQR_line_MHz": 36.5}, "Au2": {"Vzz_1e21_V_per_m2": 5.55, "asymmetry": 0.52, "Vzz_axis": "at 60° to its shortest bond (to Ga)", "isotope": "197Au", "quadrupole_coupling_size_MHz": 73.4, "highest_NQR_line_MHz": 38.4}, "Au3": {"Vzz_1e21_V_per_m2": -9.47, "asymmetry": 0.85, "Vzz_axis": "at 76° to its shortest bond (to Ga)", "isotope": "197Au", "quadrupole_coupling_size_MHz": 125, "highest_NQR_line_MHz": 69.7}, "Au4": {"Vzz_1e21_V_per_m2": 8.43, "asymmetry": 0.27, "Vzz_axis": "at 51° to its shortest bond (to Ga)", "isotope": "197Au", "quadrupole_coupling_size_MHz": 112, "highest_NQR_line_MHz": 56.4}, "Ga": {"Vzz_1e21_V_per_m2": 4.48, "asymmetry": 0.48, "isotope": "69Ga", "quadrupole_coupling_size_MHz": 18.5, "highest_NQR_line_MHz": 9.6}}}, "ground_state": {"method": "r²SCAN", "program": "dft", "energy_above_hull_meV_per_atom": 58, "magnetic_order": "none"}, "notes_on_the_results": {"notes": ["By Löwdin's projections in the DFT code, Au2's d orbitals hold 9.66 electrons, and dxy + dx²−y² − (dxz + dyz)/2 − dz² is +0.01, with z along the axis of Vzz; Au3's d orbitals hold 9.69 electrons, and dxy + dx²−y² − (dxz + dyz)/2 − dz² is −0.03, with z along the axis of Vzz; Au4's d orbitals hold 9.69 electrons, and dxy + dx²−y² − (dxz + dyz)/2 − dz² is +0.01, with z along the axis of Vzz. These counts move charge from anions to cations, so they compare only between sites with like neighbours, and to about 0.03 electron. A positive imbalance makes Vzz more positive, but uneven p orbitals, which aren't counted, often outweigh it.", "The gradient at Au1, Au2, Au3 and Au4 is less sure than the known error says. Those of linear gold(I) were 11 to 38% too small, and those of square-planar gold(III) up to 1.9 mm/s off, most of all where the measured one is near zero.", "At Sc and Ga, a coarser mesh of k-points may change the gradient by up to a quarter, or by 0.04 × 10²¹ V/m² where it is small.", "Where the asymmetry is near 1, Vzz's sign and axis say little."]}, "run_times": {"this_property": ["r²SCAN single point with electric field gradients (11 atoms, 1,092 k-points): 56 s on 16 vCPUs (Intel Xeon).", "r²SCAN single point with electric field gradients on a coarser k-mesh as a check (11 atoms, 500 k-points): 54 s on 16 vCPUs (Intel Xeon).", "r²SCAN single point (11 atoms, 500 k-points): 84 s on 16 vCPUs (Intel Xeon).", "Together these used 52 vCPU-minutes."]}}